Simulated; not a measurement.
{"formula": "Na3Sr2NbSe6", "space_group": "C2/m", "property": "electric field gradients and quadrupole couplings", "method": {"name": "r²SCAN+rVV10", "program": "dft", "known_error": "In our tests on 74 crystals, 83 quadrupole couplings of various elements lay typically 10% from the measured ones, and within 25% four times in five, though small ones can be far off."}, "notes": ["The gradients are for atoms at rest. Vzz is the tensor's principal value of largest size. A coupling is the size of eQVzz/h, for the isotope's tabulated quadrupole moment Q (Stone, IAEA, INDC(NDS)-0833, 2021). A site's number counts its element's sites in the structure's order."], "caution": "The crystal's structure or ground state is in some doubt; see the notes after the results.", "values": {"sites": {"Na1": {"Vzz_1e21_V_per_m2": 1.16, "asymmetry": 0.15, "Vzz_axis": "at 89° to its shortest bond (to Se)", "isotope": "23Na", "quadrupole_coupling_size_MHz": 2.93, "highest_NQR_line_MHz": 1.47}, "Na2": {"Vzz_1e21_V_per_m2": -0.57, "asymmetry": 0.23, "Vzz_axis": "towards a neighbouring Se", "isotope": "23Na", "quadrupole_coupling_size_MHz": 1.45, "highest_NQR_line_MHz": 0.729}, "Sr": {"Vzz_1e21_V_per_m2": 1.38, "asymmetry": 0.12, "isotope": "87Sr", "quadrupole_coupling_size_MHz": 10.1, "highest_NQR_line_MHz": 1.69}, "Nb": {"Vzz_1e21_V_per_m2": -3.3, "asymmetry": 0.44, "isotope": "93Nb", "quadrupole_coupling_size_MHz": 25.5, "highest_NQR_line_MHz": 4.18}, "Se1": {"Vzz_1e21_V_per_m2": 7.95, "asymmetry": 0.14}, "Se2": {"Vzz_1e21_V_per_m2": 10.9, "asymmetry": 0.18}}}, "structure": {"cell": {"a": 7.306, "b": 12.657, "c": 7.174, "beta": 110.29}, "sites": [["Na", "2a", 0, 0, 0], ["Na", "4g", 0, 0.3294, 0], ["Sr", "4h", 0, 0.1667, 0.5], ["Nb", "2d", 0, 0.5, 0.5], ["Se", "4i", 0.2889, 0, 0.7281], ["Se", "8j", 0.2247, 0.3536, 0.7348]], "relaxed_in": "r²SCAN+rVV10", "starting_structure": "a calculated one from the Alexandria database"}, "ground_state": {"method": "r²SCAN+rVV10", "program": "dft", "energy_above_hull_meV_per_atom": 56, "magnetic_order": "none"}, "notes_on_the_results": {"notes": ["The remaining notes are on the crystal's structure and ground state.", "At its size, the gap in r²SCAN+rVV10 is typically 20 to 40% too narrow, by our tests, and can be under half the real one."]}, "run_times": {"this_property": ["r²SCAN+rVV10 single point with electric field gradients (12 atoms, 135 k-points): 17 s on 16 vCPUs (Intel Xeon)."]}}